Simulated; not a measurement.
{"formula": "Y2Au3Zn2", "space_group": "Cmcm", "property": "electric field gradients and quadrupole couplings", "method": {"name": "r²SCAN", "program": "dft", "known_error": "These runs use's own PAW data, which differ from the ground state's."}, "notes": ["The gradients are for atoms at rest. Vzz is the tensor's principal value of largest size. A coupling is the size of eQVzz/h, for the isotope's tabulated quadrupole moment Q (Stone, IAEA, INDC(NDS)-0833, 2021). A site's number counts its element's sites in the structure's order.", "Spin–orbit coupling is left out, which can move the gradients at and beside Au. In our tests it moved some heavy elements' by next to nothing, and Bi's in Bi₂Se₃ by over half."], "caution": "Some of these results are doubtful; see the notes after them.", "values": {"sites": {"Y1": {"Vzz_1e21_V_per_m2": -3.51, "asymmetry": 0.86}, "Y2": {"Vzz_1e21_V_per_m2": 6.48, "asymmetry": 0.88}, "Au1": {"Vzz_1e21_V_per_m2": 10.6, "asymmetry": 0.58, "Vzz_axis": "along b", "isotope": "197Au", "quadrupole_coupling_size_MHz": 140, "highest_NQR_line_MHz": 73.8}, "Au2": {"Vzz_1e21_V_per_m2": 25.6, "asymmetry": 0.89, "Vzz_axis": "along a", "isotope": "197Au", "quadrupole_coupling_size_MHz": 338, "highest_NQR_line_MHz": 190}, "Zn": {"Vzz_1e21_V_per_m2": -4.26, "asymmetry": 0.2, "isotope": "67Zn", "quadrupole_coupling_size_MHz": 12.6, "highest_NQR_line_MHz": 3.74}}}, "structure": {"cell": {"a": 4.028, "b": 19.229, "c": 7.444}, "sites": [["Y", "4c", 0, 0.058, 0.25], ["Y", "4c", 0, 0.8465, 0.25], ["Au", "4c", 0, 0.2277, 0.25], ["Au", "8f", 0, 0.4346, 0.0599], ["Zn", "8f", 0, 0.3077, 0.555]], "relaxed_in": "r²SCAN", "starting_structure": "a calculated one from the Alexandria database"}, "ground_state": {"method": "r²SCAN", "program": "dft", "energy_above_hull_meV_per_atom": 42, "magnetic_order": "none"}, "notes_on_the_results": {"notes": ["By Löwdin's projections in the DFT code, Au1's d orbitals hold 9.71 electrons, and dxy + dx²−y² − (dxz + dyz)/2 − dz² is +0.01, with z along the axis of Vzz; Au2's d orbitals hold 9.63 electrons, and dxy + dx²−y² − (dxz + dyz)/2 − dz² is 0.00, with z along the axis of Vzz. These counts move charge from anions to cations, so they compare only between sites with like neighbours, and to about 0.03 electron. A positive imbalance makes Vzz more positive, but uneven p orbitals, which aren't counted, often outweigh it.", "The gradient at Au1 and Au2 is less sure than the known error says. Those of linear gold(I) were 11 to 38% too small, and those of square-planar gold(III) up to 1.9 mm/s off, most of all where the measured one is near zero.", "At Y1, Y2 and Zn, a coarser mesh of k-points may change the gradient by up to a quarter, or by 0.04 × 10²¹ V/m² where it is small.", "Where the asymmetry is near 1, Vzz's sign and axis say little."]}, "run_times": {"this_property": ["r²SCAN single point with electric field gradients (14 atoms, 756 k-points): 2.2 min on 4 vCPUs (Intel Xeon).", "r²SCAN single point with electric field gradients on a coarser k-mesh as a check (14 atoms, 320 k-points): 78 s on 4 vCPUs (Intel Xeon).", "r²SCAN single point (14 atoms, 320 k-points): 18 s on 16 vCPUs (AMD EPYC).", "Together these used 19 vCPU-minutes."]}}